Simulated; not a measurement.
{"title": "Os dissolved in NiAl", "series": ["Guests in NiAl, on the Al site", "Guests in NiAl, on the Ni site", "Os in intermetallic compounds, on a host atom's site"], "method": "Plane-wave PAW DFT in our DFT code, in a neutral periodic cell of the ideal crystal, of fixed size, at 0 K, with no zero-point energy or spin–orbit coupling. The learned potential PET-OMat-S 1.0 proposed starting structures, and gives none of the values. r²SCAN relaxed them with quicker settings: a 2×2×2 k-mesh, a smearing of 0.2 eV, coarser grids, larger cores for a host's late metals, and plane waves that fade out around 390 eV. r²SCAN's energies are single points at those structures, on a 6×6×6 mesh (interpolated from a coarser one) with that cutoff at 570 eV and a search for lower electronic and magnetic states, and are extrapolated from a smearing of 0.1 eV to none. PBEsol, RPBE and optB86b-vdW gave single points on the coarse mesh, with spin only where r²SCAN has moments and with those structures stretched to each one's own lattice, and take r²SCAN's correction for the mesh.", "definitions": "A solution energy is that of putting one guest atom in the crystal, and is positive where that costs energy. The guest comes from hexagonal close-packed Os. A removed host atom goes to a reservoir at either of two limits. Each is where the host meets that pure element (face-centred cubic Ni; face-centred cubic Al) or, if that comes first, where the other element's vacancies cost nothing. Each method has its own limits, which are named as in r²SCAN. These are outer bounds, which ignore antisites, the host's other compounds and any that the guest would form. A relaxation volume is by how much the defect would swell a free crystal, from the cell's pressure. The strain energy is roughly what that swelling would take off the solution energy, and hasn't been taken off. A route's highest saddle includes the making of any vacancy, and so is its activation energy in equilibrium, along its easiest direction. Routes and sites that aren't listed aren't compared, and may be lower.", "known_errors": "These solution energies haven't been checked against measurements. In compounds, activation energies were on average 51% off the measured ones, and 9 of 10 were too high. That misses our mark for the values. In tests, a final mesh 1.6 times as dense moved 9 solution energies by 0.03 eV on average (0.9% of their size, and 0.06 eV at most). Cells of twice the size moved 15 solution energies by 0.05 eV on average (1.4% of their size, and 0.19 eV at most). VASP in our DFT code's place moved 9 solution energies by 0.01 eV on average (0.3% of their size, and 0.03 eV at most).", "doubts": ["Some of these results are doubtful; see the notes after them."], "host": {"name": "NiAl", "structure": "CsCl type", "space_group": "Pm-3m (221)", "r²SCAN lattice constants, Å": [2.864, 2.864, 2.864], "r²SCAN bulk modulus, GPa": 176, "supercell": "108 sites, at least 12.15 Å from their images", "formation energy, eV per atom": {"r²SCAN": -0.67, "PBEsol": -0.67, "RPBE": -0.64, "optB86b-vdW": -0.66}, "r²SCAN mean Bader charges, e": {"Ni": -1.94, "Al": 1.94}, "r²SCAN chemical potentials, in eV from the pure elements'": {"Ni-rich": {"Ni": 0.0, "Al": -1.35}, "Al-rich (where Ni vacancies cost nothing)": {"Ni": -1.06, "Al": -0.29}}}, "sites": {"on the Ni site": {"solution energy, eV": {"against pure Ni": {"r²SCAN": 0.48, "PBEsol": 0.71, "RPBE": 0.56, "optB86b-vdW": 0.63}, "Ni-rich": {"r²SCAN": 0.48, "PBEsol": 0.71, "RPBE": 0.56, "optB86b-vdW": 0.63}, "Al-rich (where Ni vacancies cost nothing)": {"r²SCAN": -0.58, "PBEsol": -0.41, "RPBE": -0.48, "optB86b-vdW": -0.44}}, "agreement": "r²SCAN, PBEsol, RPBE and optB86b-vdW put its value against pure Ni from 0.48 to 0.71 eV, a spread of 48% of r²SCAN's value.", "in r²SCAN": {"guest's nearest atoms' distances, Å": {"Al": [2.52, 2.52, 2.52, 2.52, 2.52, 2.52, 2.52, 2.52], "Ni": [2.86, 2.86, 2.86, 2.86, 2.86, 2.87]}, "guest's Bader charge, e": -3.78, "guest's Bader volume, Å³": 27.5, "guest's moment, μB": 0.0, "relaxation volume, Å³": 4.5, "those distances in the perfect crystal, Å": {"Al": [2.48, 2.48, 2.48, 2.48, 2.48, 2.48, 2.48, 2.48], "Ni": [2.86, 2.86, 2.86, 2.86, 2.86, 2.86]}, "guest's distance from the site, Å": 0.0, "largest move of a host atom, Å": 0.04, "strain energy of the fixed cell, eV": 0.01, "atoms around the guest (x y z from it, Å)": "Al -1.46 -1.46 1.46; Al -1.46 -1.46 -1.46; Al 1.46 -1.46 -1.46; Al 1.46 -1.46 1.46; Al -1.46 1.46 1.46; Al -1.46 1.46 -1.46; Al 1.46 1.46 1.46; Al 1.46 1.46 -1.46; Ni 0.00 0.00 -2.86; Ni -2.86 0.00 0.00; Ni 2.86 0.00 0.00; Ni 0.00 0.00 2.86; Ni 0.00 2.86 0.00; Ni 0.00 -2.87 0.00"}}, "on the Al site": {"solution energy, eV": {"against pure Al": {"r²SCAN": 2.67, "PBEsol": 2.59, "RPBE": 2.45, "optB86b-vdW": 2.53}, "Ni-rich": {"r²SCAN": 1.33, "PBEsol": 1.25, "RPBE": 1.18, "optB86b-vdW": 1.21}, "Al-rich (where Ni vacancies cost nothing)": {"r²SCAN": 2.38, "PBEsol": 2.37, "RPBE": 2.22, "optB86b-vdW": 2.28}}, "agreement": "r²SCAN, PBEsol, RPBE and optB86b-vdW put its value against pure Al from 2.45 to 2.67 eV, a spread of 8% of r²SCAN's value.", "in r²SCAN": {"guest's nearest atoms' distances, Å": {"Ni": [2.55, 2.55, 2.55, 2.55, 2.55, 2.55, 2.55, 2.55], "Al": [2.79, 2.79, 2.8, 2.8, 2.8, 2.8]}, "guest's Bader charge, e": -1.36, "guest's Bader volume, Å³": 19.7, "guest's moment, μB": 0.0, "relaxation volume, Å³": 2.2, "those distances in the perfect crystal, Å": {"Ni": [2.48, 2.48, 2.48, 2.48, 2.48, 2.48, 2.48, 2.48], "Al": [2.86, 2.86, 2.86, 2.86, 2.86, 2.86]}, "guest's distance from the site, Å": 0.0, "largest move of a host atom, Å": 0.07, "strain energy of the fixed cell, eV": 0.0, "atoms around the guest (x y z from it, Å)": "Ni 1.48 1.47 1.47; Ni -1.48 -1.47 1.47; Ni -1.47 -1.47 -1.47; Ni 1.48 -1.47 1.47; Ni 1.48 -1.47 -1.47; Ni -1.48 1.47 1.47; Ni 1.48 1.47 -1.47; Ni -1.48 1.47 -1.47; Al 0.00 0.00 -2.79; Al 0.00 0.00 2.79; Al 0.00 -2.80 0.00; Al 0.00 2.80 0.00; Al -2.80 0.00 0.00; Al 2.80 0.00 0.00"}}}, "compared": {"Ni-rich": {"lowest of these sites": {"r²SCAN": "Ni site", "PBEsol": "Ni site", "RPBE": "Ni site", "optB86b-vdW": "Ni site"}, "each route's highest saddle over the guest on its lowest site, eV": {"by Ni vacancies": {"r²SCAN": 4.98, "PBEsol": 4.81, "RPBE": 4.52, "optB86b-vdW": 4.67}, "by Al vacancies": {"r²SCAN": 3.68, "PBEsol": 3.22, "RPBE": 2.98, "optB86b-vdW": 3.03}}, "lowest of these routes": {"r²SCAN": "by Al vacancies", "PBEsol": "by Al vacancies", "RPBE": "by Al vacancies", "optB86b-vdW": "by Al vacancies"}}, "Al-rich (where Ni vacancies cost nothing)": {"lowest of these sites": {"r²SCAN": "Ni site", "PBEsol": "Ni site", "RPBE": "Ni site", "optB86b-vdW": "Ni site"}, "each route's highest saddle over the guest on its lowest site, or in a pair with a vacancy where that lies lower, eV": {"by Ni vacancies": {"r²SCAN": 3.97, "PBEsol": 3.74, "RPBE": 3.52, "optB86b-vdW": 3.65}, "by Al vacancies": {"r²SCAN": 6.9, "PBEsol": 6.62, "RPBE": 6.14, "optB86b-vdW": 6.27}}, "such a pair's depth under the lowest site, with its vacancy paid for and with no clusters, eV": {"on Ni sites": {"r²SCAN": 0.05, "PBEsol": 0.05, "RPBE": 0.04, "optB86b-vdW": 0.04}}, "lowest of these routes": {"r²SCAN": "by Ni vacancies", "PBEsol": "by Ni vacancies", "RPBE": "by Ni vacancies", "optB86b-vdW": "by Ni vacancies"}}}, "notes_on_the_results": {"doubts": ["The route by Al vacancies has doubts, which its own record lists."]}, "run_times": ["r²SCAN relaxation of the perfect supercell, in our DFT code (108 atoms): 32 s on 16 vCPUs (AMD EPYC).", "r²SCAN single points at the full cutoff, on the fine mesh with a search for lower electronic states, and on the coarse mesh, in our DFT code (108 atoms): 547 s on 32 vCPUs (AMD EPYC).", "single points in PBEsol, RPBE, optB86b-vdW, in our DFT code (108 atoms): 159 s on 8 vCPUs (AMD EPYC).", "relaxations of a reference crystal or molecule in each functional, in our DFT code, 8 runs (1 to 2 atoms): 6 to 22 s each on 8 vCPUs (AMD EPYC).", "a search for single sites' forms with the learned potential PET-OMat-S 1.0, which only proposes structures, 2 runs (108 atoms): 33 to 35 s each on 4 vCPUs (Intel Xeon).", "r²SCAN relaxations of one site, in our DFT code, 2 runs (108 atoms): 119 to 128 s each on 8 vCPUs (AMD EPYC 9755).", "r²SCAN single points at the full cutoff, on the fine mesh with a search for lower electronic states, and on the coarse mesh, in our DFT code, 2 runs (108 atoms): 64 to 74 s each on one H100.", "single points in PBEsol, RPBE, optB86b-vdW, in our DFT code, 2 runs (108 atoms): 11 to 19 s each on one H100."]}